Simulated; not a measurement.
{"material": "NbCrN on Cd₂SeTe(110)", "family": "metallic compounds on III–V and II–VI semiconductors", "design": {"semiconductor": "Cd2SeTe", "face": "(110)", "contact": "NbCrN"}, "name": "NbCrN on Cd₂SeTe(110)", "semiconductor": "Cd2SeTe", "semiconductor_face": "(110)", "contact": "NbCrN", "contact_structure": "relaxed from COD 1528599", "contact_space_group": "P4/nmm", "spin": "none, so any magnetic order is left out", "terminating_element": null, "segregated_element": null, "method": "Periodic cells of alternating semiconductor and contact, each with two interfaces and its own orientation of the contact, which takes the strain. The learned potential PET-MAD chose each cell's endings and arrangement. Our DFT code then relaxed all but the semiconductor's middle in r²SCAN (PAW, 480 eV). A barrier joins r²SCAN's Fermi level to the bulk's HSE06 band edges through the electrostatic potential in that middle, with spin–orbit coupling in the valence edge. It and the interface energy are means of the cell's two interfaces. The interface energy is against the bulk semiconductor and the strained contact, whose strain energy is the learned potential's, at the chemical potentials given, which are in the middle of any range that is left free, and against the pure element for any added atoms. That with no reservoir has each cell at the potentials that favour it least, of those that the two crystals allow with the difference between the two mixed elements held as given. A relaxation has settled once its forces are under 0.12 eV/Å and the next step promises under 0.03 eV, or once they are under 0.35 eV/Å and two steps have gained under 0.03 eV.", "check_against_measurements": {"summary": "This method failed its comparison with measurements on such contacts. Against 47 published barriers of cleanly laid contacts on III–V crystals, nearly all pure metals and two on an antimony-covered face, it was 0.30 eV off (root mean square), and 0.19 eV too low on average. The difference between two contacts on one crystal was 0.22 eV off, which is worse than the 0.17 eV of predicting none, though the difference between two semiconductors under one metal did beat that. These compounds, the ordered alloys and interface energies are unchecked. So these values are this method's, and aren't known to be a real contact's.", "properties": {}}, "notes": ["with one cell, the barrier is that of the arrangement found, and another search could give a different one", "every interface is clean and at 0 K; the search lets the outer 3 to 4 Å of each crystal mix, which for a reactive metal can take up most or all of the contact, as that may be only 11 Å thick", "the search is short and can miss the lowest arrangement, and the barriers have no image lowering or band bending", "the k-mesh is shifted to leave out the zone's centre, so states at a band's very edge aren't sampled; a negative barrier means that the Fermi level lies in the band, and its size is rough", "VASP supplied the band edges' small steps from the k-mesh to the true extrema, and the spin–orbit shift", "the two mixed elements' chemical potentials differ as the energies of formation of CdSe and CdTe do, or as nearly as the contact allows", "Cd₂SeTe is an ordered crystal, which stands for the alloy with equal parts", "a parent compound's calculated gap is 0.2 to 0.4 eV too narrow, so this crystal's is probably narrower than the real alloy's", "the comparison with measurements above has no II–VI crystal; in a separate one, electron barriers on ZnS, ZnTe and CdTe were nearly 0.4 eV too low"], "caution": "Some of these results are doubtful; see the notes after them.", "electron_barrier_eV": 0.22, "hole_barrier_eV": 0.87, "hse06_band_gap_eV": 1.1, "interface_energy_J_per_m2": 0.25, "interface_energy_with_no_reservoir_J_per_m2": 2.07, "values_are": "means over the cells", "cells_without_a_result": 0, "barrier_standard_error_eV": 0.14, "barrier_standard_error_is": "from the 0.14 eV by which such a contact's cells usually scatter", "chemical_potentials_against_the_elements_eV": {"Cd": -0.55, "Se": -0.95, "Te": -0.55, "Nb": -0.89, "Cr": -0.89, "N": -0.89}, "cells": [{"contact_face": "(001)", "contact_strains_percent": [5.1, -0.3], "area_angstrom2": 56.9, "formula": "Cd18Cr24N36Nb36Se12Te10", "electron_barrier_eV": 0.22, "hole_barrier_eV": 0.87, "interface_energy_J_per_m2": 0.25, "k_mesh": [4, 4, 1], "largest_force_eV_per_angstrom": 0.106, "relaxation_settled": true, "thickest_mixed_layer_angstrom": 0.0, "contact_atoms": 96, "contact_atoms_over_3.6_angstrom_from_the_semiconductors": 74, "structure_from_the_learned_potential": {"lattice_angstrom": [[0.0, 6.324, 0.0], [-9.002, 0.0, 0.0], [-3.095, 1.625, 41.795]], "species": ["Nb", "Nb", "Nb", "Nb", "Nb", "Nb", "N", "N", "N", "N", "N", "N", "N", "N", "Nb", "N", "Nb", "N", "Nb", "Nb", "Nb", "N", "N", "Nb", "Se", "Se", "Te", "Te", "Cd", "Cd", "Se", "Cd", "Se", "Cd", "Cd", "Te", "Cd", "Te", "Se", "Cd", "Se", "Cd", "Cd", "Te", "Cd", "Te", "Se", "Cd", "Se", "Cd", "Cd", "Te", "Cd", "Te", "Se", "Cd", "Se", "Cd", "Cd", "Cd", "Te", "Te", "Se", "Se", "Nb", "N", "N", "Nb", "Nb", "Nb", "N", "N", "Nb", "Nb", "N", "N", "N", "N", "N", "N", "N", "N", "Nb", "Nb", "Nb", "Nb", "Nb", "Nb", "Cr", "Cr", "Cr", "Cr", "Cr", "Cr", "Cr", "Cr", "Cr", "Cr", "Cr", "Cr", "Nb", "Nb", "Nb", "Nb", "Nb", "Nb", "N", "N", "N", "N", "N", "N", "N", "N", "N", "N", "N", "N", "Nb", "Nb", "Nb", "Nb", "Nb", "Nb", "Cr", "Cr", "Cr", "Cr", "Cr", "Cr", "Cr", "Cr", "Cr", "Cr", "Cr", "Cr"], "cartesian_positions_angstrom": [[-8.098, 2.993, -14.885], [-5.169, 2.99, -14.882], [-8.107, 6.093, -14.859], [-5.159, 6.098, -14.854], [-2.135, 2.98, -14.806], [-2.137, 6.115, -14.774], [-0.61, 1.386, -14.677], [-3.656, 1.388, -14.67], [-0.625, 4.54, -14.668], [-3.644, 4.539, -14.667], [-6.635, 1.375, -14.67], [-6.632, 4.548, -14.586], [-8.111, 2.914, -12.691], [-5.157, 2.913, -12.689], [-0.737, 1.366, -12.644], [-8.11, -0.16, -12.62], [-3.512, 1.366, -12.624], [-5.157, -0.156, -12.611], [-6.632, 1.384, -12.569], [-3.675, 4.554, -12.506], [-0.618, 4.554, -12.506], [-2.13, 2.999, -12.493], [-2.131, 6.08, -12.408], [-6.644, 4.516, -12.164], [-4.81, 4.306, -10.215], [-8.504, 4.318, -10.216], [-6.718, 1.476, -9.336], [-2.25, 1.606, -9.248], [-0.029, 0.047, -8.606], [-4.442, 0.025, -8.561], [-4.502, 4.607, -6.591], [-6.755, 3.13, -6.937], [0.003, 4.63, -6.618], [-2.245, 3.156, -6.86], [-4.501, 6.213, -4.5], [-6.751, 1.58, -4.5], [0.0, 6.213, -4.5], [-2.25, 1.58, -4.5], [-4.501, 4.744, -2.25], [-6.751, 3.273, -2.25], [0.0, 4.744, -2.25], [-2.25, 3.273, -2.25], [-4.501, 6.213, 0.0], [-6.751, 1.58, 0.0], [0.0, 6.213, 0.0], [-2.25, 1.58, 0.0], [-4.501, 4.744, 2.25], [-6.751, 3.273, 2.25], [0.0, 4.744, 2.25], [-2.25, 3.273, 2.25], [-4.501, 6.213, 4.5], [-6.751, 1.58, 4.5], [0.0, 6.213, 4.5], [-2.25, 1.58, 4.5], [-4.505, 4.628, 6.61], [-6.755, 3.162, 6.86], [-0.008, 4.622, 6.603], [-2.258, 3.141, 6.935], [-4.546, 0.053, 8.589], [-8.966, 0.044, 8.577], [-6.761, 1.614, 9.25], [-2.25, 1.492, 9.331], [-4.087, 4.336, 10.233], [-0.386, 4.332, 10.234], [-2.232, 4.547, 12.176], [-6.724, 6.109, 12.417], [-6.726, 3.031, 12.51], [-5.198, 4.585, 12.528], [-8.27, 4.59, 12.528], [-2.225, 1.42, 12.598], [-0.75, -0.125, 12.632], [-3.701, -0.129, 12.637], [-8.108, 1.395, 12.65], [-5.337, 1.397, 12.655], [-3.702, 2.949, 12.718], [-0.75, 2.95, 12.717], [-2.226, 4.587, 14.609], [-2.228, 1.41, 14.691], [-8.237, 4.573, 14.687], [-5.22, 4.576, 14.689], [-8.252, 1.427, 14.688], [-5.203, 1.424, 14.692], [-6.732, 6.153, 14.79], [-6.727, 3.016, 14.831], [-0.75, 6.133, 14.877], [-3.703, 6.131, 14.88], [-0.765, 3.028, 14.909], [-3.691, 3.029, 14.91], [-5.227, 1.421, 16.638], [-2.227, 1.42, 16.662], [-8.228, 1.421, 16.637], [-5.221, 4.584, 16.653], [-2.227, 4.587, 16.662], [-8.233, 4.584, 16.652], [-3.736, 2.998, 17.897], [-0.717, 2.998, 17.895], [-6.727, 2.999, 17.881], [-3.735, 6.168, 17.892], [-0.718, 6.168, 17.89], [-6.727, 6.167, 17.875], [-5.228, 1.42, 19.63], [-2.227, 1.42, 19.632], [-8.227, 1.421, 19.628], [-5.228, 4.582, 19.63], [-2.227, 4.582, 19.632], [-8.227, 4.582, 19.628], [-3.728, 3.0, 19.905], [-0.726, 3.0, 19.902], [-6.727, 3.001, 19.896], [-3.728, 6.162, 19.902], [-0.726, 6.162, 19.9], [-6.727, 6.161, 19.892], [-5.229, 1.421, 21.923], [-2.228, 1.422, 21.916], [-8.227, 1.422, 21.914], [-5.229, 4.585, 21.92], [-2.228, 4.585, 21.914], [-8.228, 4.584, 21.912], [-3.729, 3.004, 22.19], [-0.727, 3.004, 22.187], [-6.728, 3.004, 22.189], [-3.729, 6.166, 22.19], [-0.727, 6.166, 22.188], [-6.728, 6.166, 22.189], [-5.228, 1.43, 23.94], [-2.235, 1.432, 23.926], [-8.219, 1.432, 23.925], [-5.228, 4.587, 23.935], [-2.236, 4.586, 23.922], [-8.218, 4.586, 23.922], [-3.727, 3.006, 25.177], [-0.726, 3.005, 25.155], [-6.729, 3.005, 25.179], [-3.721, 6.169, 25.163], [-0.726, 6.171, 25.156], [-6.734, 6.168, 25.164]]}, "structure_relaxed_in_r2scan": {"lattice_angstrom": [[0.0, 6.324, 0.0], [-9.002, 0.0, 0.0], [-3.09, 1.617, 41.731]], "species": ["Nb", "Nb", "Nb", "Nb", "Nb", "Nb", "N", "N", "N", "N", "N", "N", "N", "N", "Nb", "N", "Nb", "N", "Nb", "Nb", "Nb", "N", "N", "Nb", "Se", "Se", "Te", "Te", "Cd", "Cd", "Se", "Cd", "Se", "Cd", "Cd", "Te", "Cd", "Te", "Se", "Cd", "Se", "Cd", "Cd", "Te", "Cd", "Te", "Se", "Cd", "Se", "Cd", "Cd", "Te", "Cd", "Te", "Se", "Cd", "Se", "Cd", "Cd", "Cd", "Te", "Te", "Se", "Se", "Nb", "N", "N", "Nb", "Nb", "Nb", "N", "N", "Nb", "Nb", "N", "N", "N", "N", "N", "N", "N", "N", "Nb", "Nb", "Nb", "Nb", "Nb", "Nb", "Cr", "Cr", "Cr", "Cr", "Cr", "Cr", "Cr", "Cr", "Cr", "Cr", "Cr", "Cr", "Nb", "Nb", "Nb", "Nb", "Nb", "Nb", "N", "N", "N", "N", "N", "N", "N", "N", "N", "N", "N", "N", "Nb", "Nb", "Nb", "Nb", "Nb", "Nb", "Cr", "Cr", "Cr", "Cr", "Cr", "Cr", "Cr", "Cr", "Cr", "Cr", "Cr", "Cr"], "cartesian_positions_angstrom": [[-8.095, 3.014, -14.886], [-5.182, 3.012, -14.885], [-8.131, 6.079, -14.861], [-5.143, 6.082, -14.856], [-2.139, 3.054, -14.856], [-2.141, 6.059, -14.756], [-0.63, 1.41, -14.66], [-3.646, 1.413, -14.653], [-0.617, 4.531, -14.651], [-3.661, 4.529, -14.65], [-6.639, 1.366, -14.672], [-6.637, 4.568, -14.582], [-8.113, 2.918, -12.696], [-5.166, 2.917, -12.694], [-0.79, 1.363, -12.615], [-8.119, -0.156, -12.629], [-3.474, 1.363, -12.598], [-5.158, -0.154, -12.621], [-6.636, 1.393, -12.577], [-3.753, 4.567, -12.441], [-0.535, 4.57, -12.444], [-2.138, 3.061, -12.572], [-2.138, 6.0, -12.442], [-6.642, 4.534, -12.12], [-4.842, 4.299, -10.182], [-8.467, 4.306, -10.184], [-6.699, 1.473, -9.25], [-2.212, 1.579, -9.352], [0.002, 0.033, -8.596], [-4.417, 0.029, -8.569], [-4.464, 4.611, -6.583], [-6.734, 3.173, -6.92], [-0.001, 4.621, -6.598], [-2.23, 3.15, -6.89], [-4.501, 6.213, -4.5], [-6.751, 1.58, -4.5], [0.0, 6.213, -4.5], [-2.25, 1.58, -4.5], [-4.501, 4.744, -2.25], [-6.751, 3.273, -2.25], [0.0, 4.744, -2.25], [-2.25, 3.273, -2.25], [-4.501, 6.213, 0.0], [-6.751, 1.58, 0.0], [0.0, 6.213, 0.0], [-2.25, 1.58, 0.0], [-4.501, 4.744, 2.25], [-6.751, 3.273, 2.25], [0.0, 4.744, 2.25], [-2.25, 3.273, 2.25], [-4.501, 6.213, 4.5], [-6.751, 1.58, 4.5], [0.0, 6.213, 4.5], [-2.25, 1.58, 4.5], [-4.518, 4.628, 6.602], [-6.748, 3.156, 6.892], [0.022, 4.626, 6.599], [-2.248, 3.182, 6.916], [-4.53, 0.048, 8.595], [-8.958, 0.047, 8.589], [-6.745, 1.594, 9.362], [-2.241, 1.498, 9.256], [-4.044, 4.328, 10.209], [-0.419, 4.327, 10.209], [-2.229, 4.563, 12.147], [-6.729, 6.024, 12.452], [-6.729, 3.086, 12.606], [-5.121, 4.603, 12.469], [-8.341, 4.603, 12.469], [-2.228, 1.428, 12.618], [-0.749, -0.124, 12.654], [-3.708, -0.124, 12.656], [-8.068, 1.386, 12.628], [-5.388, 1.387, 12.63], [-3.701, 2.949, 12.726], [-0.756, 2.949, 12.726], [-2.228, 4.606, 14.611], [-2.229, 1.394, 14.706], [-8.248, 4.558, 14.679], [-5.21, 4.56, 14.678], [-8.241, 1.452, 14.684], [-5.217, 1.45, 14.683], [-6.73, 6.099, 14.768], [-6.728, 3.083, 14.893], [-0.726, 6.113, 14.889], [-3.728, 6.111, 14.889], [-0.773, 3.047, 14.916], [-3.684, 3.048, 14.915], [-5.24, 1.416, 16.622], [-2.228, 1.41, 16.642], [-8.218, 1.417, 16.621], [-5.231, 4.584, 16.648], [-2.228, 4.599, 16.656], [-8.227, 4.584, 16.648], [-3.737, 2.996, 17.878], [-0.719, 2.995, 17.877], [-6.729, 2.991, 17.87], [-3.73, 6.172, 17.87], [-0.726, 6.172, 17.87], [-6.728, 6.158, 17.854], [-5.225, 1.419, 19.606], [-2.228, 1.418, 19.606], [-8.232, 1.418, 19.604], [-5.229, 4.574, 19.604], [-2.229, 4.576, 19.604], [-8.227, 4.574, 19.602], [-3.728, 2.998, 19.88], [-0.728, 2.999, 19.877], [-6.729, 2.993, 19.873], [-3.729, 6.157, 19.871], [-0.727, 6.156, 19.87], [-6.728, 6.162, 19.862], [-5.228, 1.418, 21.899], [-2.228, 1.414, 21.891], [-8.229, 1.413, 21.89], [-5.229, 4.575, 21.888], [-2.228, 4.579, 21.883], [-8.228, 4.581, 21.882], [-3.726, 2.999, 22.159], [-0.726, 3.0, 22.157], [-6.732, 2.998, 22.157], [-3.729, 6.157, 22.157], [-0.728, 6.158, 22.155], [-6.728, 6.157, 22.156], [-5.229, 1.417, 23.905], [-2.23, 1.429, 23.891], [-8.227, 1.428, 23.89], [-5.229, 4.574, 23.892], [-2.235, 4.578, 23.883], [-8.221, 4.577, 23.883], [-3.74, 2.999, 25.14], [-0.727, 2.992, 25.119], [-6.719, 3.0, 25.142], [-3.729, 6.168, 25.113], [-0.727, 6.179, 25.105], [-6.728, 6.168, 25.113]]}}], "notes_on_the_results": {"notes": ["in cell 1 the two interfaces together are rich in the semiconductor's anions, as the search could choose among a face's endings and add atoms; a real contact with fewer to draw on could have another barrier", "the search could add or remove atoms at the chemical potentials given, as if from a reservoir, and the interface energy includes what that gained; had the two crystals been their only source, with pure elements left over or the alloy's proportions shifted, the same cells would give 2.07 J/m², or less if those elements reacted in turn"]}, "run_times": ["structure search with the learned potential PET-MAD, 2 runs (136 to 233 atoms): 1,270 to 1,325 s each on 16 vCPUs (AMD EPYC).", "r²SCAN relaxation in our DFT code (136 atoms): 351 s on 16 vCPUs (AMD EPYC).", "r²SCAN single point in our DFT code (136 atoms): 1,041 s on 16 vCPUs (Intel Xeon)."]}